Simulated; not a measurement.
{"formula": "Sr3MoO6", "space_group": "R-3", "property": "large polarons", "method": {"name": "r²SCAN, by Fröhlich's model and Feynman's solution of it, from the band masses, the Born charges and the vibrations at Γ", "program": "dft", "known_error": "In our tests on six simple semiconductors and halides, the electrons' coupling lay within 20% of the value that follows from measurements in five (listed by Devreese, arXiv:cond-mat/0004497) and was half of it in CuCl (whose measured phonon we took from memory), and holes, edges of d or f bands and compounds of Pb, Bi or Po weren't tested."}, "notes": ["Masses are in electron masses, at the polar phonons' energy from each band edge, and α is the Fröhlich coupling. The model leaves out short-range forces, which can trap a carrier whatever its α.", "Here k is in the reciprocal vectors of the cell that is given.", "The remaining notes are on the crystal's structure and ground state.", "The gap in r²SCAN is typically 20 to 30% too narrow, by our tests."], "caution": "Some of these results are doubtful; see the notes after them.", "structure": {"cell": {"a": 9.817, "c": 11.451}, "sites": [["Sr", "18f", 0.0411, 0.2698, 0.2052], ["Mo", "3a", 0, 0, 0], ["Mo", "3b", 0, 0, 0.5], ["O", "18f", 0.0259, 0.1709, 0.9014], ["O", "18f", 0.0255, 0.1763, 0.4069]], "relaxed_in": "r²SCAN", "starting_structure": "a calculated one from the Alexandria database"}, "values": {"electron_frohlich_coupling": 3.7, "electron_polaron_binding_meV": 271, "electron_polaron_mass_m_e": 5.1, "hole_frohlich_coupling": null, "hole_polaron_binding_meV": null, "hole_polaron_mass_m_e": null, "mean_longitudinal_polar_phonon_meV": 70}, "ground_state": {"method": "r²SCAN", "program": "dft", "energy_above_hull_meV_per_atom": 27, "magnetic_order": "none"}, "notes_on_the_results": {"notes": ["ε∞ is 3.85 and ε₀ is 14.7, and 1/ε∞ − 1/ε₀, as a mean over directions, is 0.191. The longitudinal polar modes that screen most lie between 29 and 85 meV.", "Electrons, at the zone-boundary point k = (0.5, 0.5, 0): the conductivity mass is 2.1, and α uses ⟨√m⟩² = 1.8. Summed over the polar modes, α is 3.70, and with a mean phonon of 70 meV the length √(ħ/2mω) is 5.5 Å. The polaron is bound by 271 meV, and its mass is 5.1. So heavy a carrier, with so short a length, may really be a small polaron, which this model doesn't describe.", "Holes, at a point near k = (0.1, 0.24, 1): the conductivity mass is 6.5, and α uses ⟨√m⟩² = 7.7. Summed over the polar modes, α is 7.58, and with a mean phonon of 70 meV the length √(ħ/2mω) is 2.7 Å. The polaron is bound by 628 meV, and its mass is 200. With the band's anisotropy, the coupling adds to the polaron's mass, to first order, as α = 8.92 would in a round band. By direction and band, the masses run from about 2.8 to 49 or more, so one mass stands for them only roughly. The polaron's binding and mass are unsure, since so strongly coupled a carrier may well trap itself and hop, which a large polaron's model doesn't describe. None of these numbers for the holes counts as a value, since in some directions their band turns back short of the energy at which its mass is fitted, so that the fitted masses jump from one direction to the next.", "Each band within 0.12 eV of an edge is calculated out to 0.4 Å⁻¹ from it, and interpolated smoothly between the calculated directions. The conductivity mass is from the carriers' mean squared speed in those bands, by Boltzmann's weights. Their kT is set to two fifths of the phonons' energy, so that a parabolic band's current would be carried at that energy.", "For the coupling and the range of masses, a band is taken as a parabola in each direction, which understates α and the polaron's mass where it flattens further out. Where it doesn't reach the phonons' energy, the parabola is fitted where it comes nearest to that, and is rough. In the coupling, a split-off band counts by its Boltzmann factor at 300 K, or is left out if it's over 0.04 eV away and flat in some direction. A polaron's mass is the conductivity mass times the factor that Feynman's whole solution gives for the ellipsoid that best fits its band.", "The remaining notes are on the crystal's structure and ground state.", "The crystal lies 27 meV per atom above another structure of this formula, one built by analogy with a form of Sr₃WO₆, in space group P1."]}, "run_times": {"this_property": ["r²SCAN DFPT Γ-point phonons, permittivity and Born charges with their ground state (20 atoms, 54 k-points, further k-points of its own for the field's response): 49 s on 16 vCPUs (AMD EPYC).", "r²SCAN single point with band energies, 2 runs (20 atoms, 32 k-points): 20 s (bands at 189 k-points) and 24 s (bands at 393 k-points) on 16 vCPUs (AMD EPYC).", "r²SCAN single point with band energies (20 atoms, 32 k-points, bands at 1 k-point): 8 s on 4 vCPUs (AMD EPYC).", "Together these used 25 vCPU-minutes."]}}